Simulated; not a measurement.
{"formula": "Rb2LiSrCl5", "space_group": "Cmc2_1", "property": "orbital make-up of the electronic states", "method": {"name": "r²SCAN+rVV10, with Löwdin's projections of the states", "program": "our DFT code", "known_error": "In our tests on 61 crystals, our DFT code and VASP agreed within 0.05 eV on a centre and 1 point on a share nine times in ten, but another choice of orbitals often changes a share by 10 to 60% of itself, and typically moves a centre by 0.1 eV, or by 0.3 for an early metal's d and 0.7 for a metal's p."}, "notes": ["Our DFT code projects the states on free atoms' orbitals, made orthogonal by Löwdin's method, and our own script averages over energy, so counts and shares are approximate.", "A shell's centre is the mean energy of the middle 80% of its filled states, over all its element's atoms, and its marks are the means around their 10% and 90% points. Its count includes its share of the bonds, so a formally empty shell has one too.", "Energies are from the valence-band top, and states are counted down to −17 eV. A shell may have gaps between its marks, so its centre is a mean and needn't be a level. Weight in a distant band can pull a mark far out, and the centre too.", "The shares of the highest filled and the lowest empty state are means over any states that are degenerate with them. Those within 0.3 eV can differ, since a flatter band nearby can outweigh that state.", "The empty d shell of Sr is projected on for the shares, and not for the counts.", "The d shell of Sr is wide enough to take in part of the neighbours' states, so its weight in the filled states can be too high.", "These states are calculated without spin–orbit coupling, which would split Rb 4p.", "The remaining notes are on the crystal's structure and ground state.", "The gap of a halide in r²SCAN+rVV10 is typically 25 to 35% too narrow, by our tests."], "caution": "Some of these results are doubtful; see the notes after them.", "values": {"filled_shells": {"Rb 4p": {"electrons_per_atom": 6.0, "centre_eV": -8.2, "lower_mark_eV": -8.3, "upper_mark_eV": -8.1}, "Cl 3p": {"electrons_per_atom": 5.8, "centre_eV": -0.95, "lower_mark_eV": -1.8, "upper_mark_eV": -0.2}}, "shares_within_0.3_eV_of_the_valence_band_top_percent": {"Cl 3p": 97, "the rest": 2}, "shares_within_0.3_eV_of_the_conduction_band_bottom_percent": {"Sr 4d": 48, "Cl 3p": 3, "the rest": 49}, "shares_of_the_highest_filled_state_percent": {"Cl 3p": 98, "the rest": 2}, "shares_of_the_lowest_empty_state_percent": {"Sr 4d": 7, "the rest": 93}}, "structure": {"cell": {"a": 4.343, "b": 18.094, "c": 13.308}, "sites": [["Rb", "4a", 0, 0.1053, 0], ["Rb", "4a", 0, 0.1291, 0.3525], ["Li", "4a", 0, 0.4597, 0.2575], ["Sr", "4a", 0, 0.195, 0.6589], ["Cl", "4a", 0, 0.0359, 0.6788], ["Cl", "4a", 0, 0.2929, 0.0163], ["Cl", "4a", 0, 0.321, 0.3038], ["Cl", "4a", 0, 0.3502, 0.6747], ["Cl", "4a", 0, 0.4915, 0.9144]], "relaxed_in": "r²SCAN+rVV10", "starting_structure": "a calculated one from the Alexandria database"}, "ground_state": {"method": "r²SCAN+rVV10", "program": "our DFT code", "energy_above_hull_meV_per_atom": 30, "magnetic_order": "none"}, "notes_on_the_results": {"notes": ["The highest energy at which Rb 4p holds most of the states is −8.07 eV, and the next band begins 5.95 eV above that.", "The rest of the states lies in shells that aren't named, such as most elements' outer s, or in no orbital, as between the atoms. At the conduction-band bottom it is so large that the named shells are a poor description. Most metals' empty p shells aren't projected on, so their neighbours' counts and shares take in part of that weight."]}, "run_times": {"this_property": ["Our DFT code, r²SCAN+rVV10 single point with density of states, 2 runs (18 atoms, 108 k-points, 845-point k-mesh for the density of states): 2.8 min each on 16 vCPUs (Intel Xeon).", "Of these, the runs added for the analysis of the shells (methods run: r²SCAN+rVV10) used 44 vCPU-minutes.", "Of these, the runs added for the analysis of the band edges (methods run: r²SCAN+rVV10) used 44 vCPU-minutes.", "A calculation may also rest on runs that weren't added for it."]}}